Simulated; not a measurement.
{"formula": "Ti(HAsO4)2·H2O", "space_group": "P2_1/c", "property": "refractive index and optical absorption", "method": {"name": "r²SCAN+rVV10 by independent particles, moved to HSE06's gap, without excitons, local fields, phonons or spin–orbit coupling", "program": "dft", "known_error": "In our tests on 54 crystals with direct gaps over 1.2 eV, it missed the refractive index measured below the gap by 3% on average, while Abbe numbers were about a quarter too high, and absorption near the edge was often only half the measured."}, "notes": ["Local fields would lower the index and the absorption most for light polarised perpendicular to its layers. In our tests on four layered semiconductors, that index less the one within the layers was 0.2 to 0.6 too high, so a large birefringence may be half the real one, and a small one many times too small or of the wrong sign.", "The onsets share the error of HSE06's gap. In our tests on 35 oxides of early transition metals to which it gave over 4 eV, HSE06's gap was always wider than the measured one, mostly an edge of absorption, by 1.0 eV on average.", "The remaining notes are on the crystal's structure and ground state.", "In a wide-gap oxide of Ti, V, Nb, Ta, Mo or W, the gap in r²SCAN+rVV10 is typically 0 to 15% below the measured edge of absorption, by our tests."], "structure": {"cell": {"a": 8.738, "b": 5.05, "c": 16.184, "beta": 110.43}, "sites": [["Ti", "4e", 0.2422, 0.2428, 0.4893], ["H", "4e", 0.1597, 0.0774, 0.2411], ["H", "4e", 0.2007, 0.6093, 0.2539], ["H", "4e", 0.3072, 0.716, 0.831], ["H", "4e", 0.4265, 0.7365, 0.732], ["As", "4e", 0.001, 0.7419, 0.3902], ["As", "4e", 0.4688, 0.7379, 0.6016], ["O", "4e", 0.0488, 0.0612, 0.4121], ["O", "4e", 0.0979, 0.2455, 0.2223], ["O", "4e", 0.131, 0.1237, 0.065], ["O", "4e", 0.1691, 0.5531, 0.4134], ["O", "4e", 0.2625, 0.7257, 0.767], ["O", "4e", 0.3009, 0.5754, 0.0589], ["O", "4e", 0.3684, 0.1314, 0.416], ["O", "4e", 0.4381, 0.0773, 0.0666], ["O", "4e", 0.476, 0.2443, 0.7865]], "relaxed_in": "r²SCAN+rVV10", "starting_structure": "a calculated one from the Materials Project"}, "values": {"refractive_index_at_long_wavelengths": 1.8, "electronic_permittivity": 3.24, "refractive_index_at_589_nm": 1.84, "refractive_index_at_589_nm_by_polarisation": {"nearly perpendicular to the ab plane": 1.79, "at 3° from a": 1.85, "along b": 1.86}, "birefringence_at_long_wavelengths": 0.061, "birefringence_at_589_nm": 0.068, "abbe_number": 32, "onset_of_direct_absorption_at_1_per_μm_eV": 5.02, "onset_above_band_gap_eV": 0.04, "onset_of_direct_absorption_at_10_per_μm_eV": 5.22, "direct_absorption_at_589_nm_per_μm": 0, "efficiency_of_an_ideal_solar_cell_0.5_μm_thick_by_direct_absorption_percent": 0.0}, "ground_state": {"method": "r²SCAN+rVV10", "program": "dft", "energy_above_hull_meV_per_atom": 0, "magnetic_order": "none"}, "notes_on_the_results": {"notes": ["Every transition is moved up by 1.37 eV, which makes the least direct gap 5.02 eV, as in HSE06. The band gap in HSE06 is 4.98 eV, and without phonons nothing is absorbed between the two.", "The transition across r²SCAN+rVV10's least direct gap, at Γ, is weak: its Kane energy 2|p|²/m is 0.04 eV, as a mean over polarisations. That is summed over the 2 transitions within about 0.03 eV of the lowest. The first transition at that point whose mean Kane energy is 1 eV or more lies 0.37 eV higher.", "The polarisations' onsets lie close together: their spread, from where one reaches 1 per μm to where all do, is 0.08 eV.", "Up to 12 eV, the mean ε₂, smoothed by 0.1 eV, has peaks of 3.9 at 6.0 eV and 3.3 at 8.1 eV."]}, "run_times": {"this_property": ["HSE06 single point with band energies (64 atoms, 8 k-points, bands at 5 k-points): 40 s on 16 vCPUs (AMD EPYC).", "r²SCAN+rVV10 single point with independent-particle optics (64 atoms, 30 k-points, 379 bands, k·p interpolation between the k-points): 83 s on 16 vCPUs (AMD EPYC).", "r²SCAN+rVV10 single point with independent-particle optics (64 atoms, 30 k-points, 1 k-point for the optics, 118 empty bands): 47 s on 16 vCPUs (AMD EPYC).", "Together these used 45 vCPU-minutes."]}}